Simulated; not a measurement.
{"material": "amorphous Ta₅₈Ga₄₂ oxide", "nominal_atomic_percent": {"Ga": 13.64, "O": 67.53, "Ta": 18.83}, "how_its_cells_were_made": "The learned potential PET-MAD-S 1.6 cooled 6 melts of about 98 atoms (starting temperature 4000 to 4300 K) at 88 to 95 K/ps, with its pressure corrected to DFT's, to 45% of their starting temperature, and then to 300 K in a few ps. VASP, in r²SCAN+rVV10 without spin, then relaxed each glass's atoms and volume at 0 K. Springs kept the hot anions from pairing. So fast a quench leaves more disorder than a real glass has, and the composition may really crystallise or unmix.", "cell": "Number 2 of 6. One cell's values scatter about the glass's.", "atoms_in_the_cell": {"Ga": 14, "O": 66, "Ta": 18}, "structure": {"method": "A learned potential's quench, last relaxed in r²SCAN+rVV10 by our DFT code.", "cubic_cell_side_angstrom": 11.05, "positions_angstrom": {"Ga": [[2.38, 3.6, 9.47], [3.08, 5.31, 2.38], [5.44, 7.94, 6.21], [1.3, 0.88, 5.06], [8.36, 8.33, 6.8], [0.71, 3.71, 3.75], [5.84, 1.36, 1.29], [8.3, 7.8, 3.48], [0.55, 6.97, 3.27], [3.02, 7.64, 8.03], [1.84, 10.07, 2.41], [7.61, 5.54, 5.82], [3.61, 1.82, 7.28], [10.44, 3.52, 10.34]], "O": [[6.61, 10.96, 4.32], [1.5, 8.16, 2.24], [5.98, 6.22, 6.48], [2.98, 1.82, 9.1], [0.78, 10.94, 6.81], [11.04, 10.39, 1.75], [2.96, 6.43, 0.93], [10.48, 2.33, 7.3], [1.7, 2.13, 3.61], [4.16, 1.48, 0.48], [9.83, 6.89, 2.8], [0.33, 4.36, 5.38], [8.57, 8.07, 0.64], [8.52, 1.0, 2.73], [9.03, 4.85, 6.78], [8.51, 10.59, 0.01], [9.61, 4.31, 0.84], [6.78, 4.52, 8.2], [3.84, 4.72, 9.63], [1.55, 4.13, 7.91], [5.4, 6.59, 9.18], [9.1, 9.45, 4.05], [1.38, 5.33, 3.1], [3.68, 10.66, 2.98], [9.9, 1.69, 0.3], [5.51, 5.05, 0.84], [2.52, 9.57, 0.47], [8.41, 7.08, 8.11], [9.88, 9.37, 6.73], [5.52, 7.81, 0.55], [4.95, 8.59, 4.58], [6.98, 4.58, 4.47], [5.08, 2.0, 2.84], [0.4, 7.55, 4.96], [6.56, 9.34, 9.74], [4.38, 8.74, 7.51], [6.9, 8.74, 2.66], [2.04, 0.77, 1.36], [7.33, 3.42, 2.19], [2.98, 3.59, 1.78], [1.11, 3.36, 10.7], [10.15, 3.14, 3.12], [0.03, 6.6, 0.46], [0.97, 0.32, 10.12], [2.38, 1.89, 6.02], [1.55, 8.39, 7.3], [4.07, 10.43, 9.53], [5.97, 10.56, 1.4], [10.38, 0.82, 4.96], [0.13, 8.91, 10.48], [4.45, 3.44, 7.26], [4.79, 0.44, 7.12], [10.31, 4.92, 8.95], [8.12, 5.8, 10.54], [8.32, 0.49, 6.29], [8.13, 7.27, 5.26], [1.41, 10.14, 4.4], [3.5, 6.17, 7.12], [4.59, 5.48, 3.33], [8.79, 3.01, 9.41], [7.58, 6.24, 2.33], [7.26, 1.9, 0.37], [2.73, 7.41, 9.81], [6.76, 0.71, 8.85], [6.74, 9.19, 6.91], [9.63, 0.27, 8.94]], "Ta": [[10.93, 4.12, 7.14], [8.16, 1.27, 9.88], [8.99, 2.62, 1.81], [4.62, 6.28, 10.85], [10.04, 0.5, 7.1], [1.58, 7.9, 0.21], [10.52, 10.61, 0.03], [2.82, 0.41, 10.52], [8.62, 0.12, 4.39], [5.52, 10.24, 8.25], [9.3, 6.3, 0.94], [6.33, 4.92, 2.76], [4.88, 5.11, 7.88], [3.23, 1.89, 2.36], [0.61, 9.09, 5.94], [8.37, 5.34, 8.74], [6.96, 9.09, 0.47], [5.46, 9.9, 3.37]]}}, "density": {"method": "The volume that VASP's r²SCAN+rVV10 gave after the learned potential's quench.", "known_error": "It was 4% from the measured density (root mean square) in 45 oxide glasses and dense films.", "g_per_cm3": 6.51}, "thermal_conductivity": {"method": "Calculated by the harmonic theory of Allen and Feldman, in r²SCAN+rVV10 without spin, by our plane-wave PAW DFT code. That relaxed the cell's atoms again at its volume, to 0.003 eV/Å, and found its force constants by perturbation theory, at 500 eV and Γ. They were interpolated to 4×4×4 wavevectors, with the long-ranged forces of the Born charges. A mode's diffusivity sums its couplings to the others by the heat flux, and we gave that sum's delta function a Gaussian's standard deviation of 1.1 meV, which is four spacings of the lower half of the modes. The modes have Bose–Einstein statistics, and the structure is frozen at every temperature. Anharmonicity, the long free paths of sound waves, any electrons' heat and a film's interfaces are left out.", "known_error": "It usually reads low, and it failed its check on films. For about 55 bulk oxide glasses at room temperature, it gave a median 0.8 of the measured value, and 0.65 to 1.1 for eight in ten. About a quarter of those were measured as diffusivities, which we multiplied by our own heat capacities. For 19 oxide and nitride films the median was 0.8 too, but that range was 0.5 to 1.6, and it predicted the changes between one laboratory's films no better than assuming none. In–Zn and In–Ga–Zn oxides read 0.45 to 0.75, and no oxide of Hf or Zr could be checked. Other temperatures are nearly unchecked, and the cold values can be much lower still, as Si₃N₄'s was at 100 K.", "at_300_k_w_per_m_k": 0.652, "along_x_y_and_z_at_300_k_w_per_m_k": [0.717, 0.635, 0.603], "by_temperature_w_per_m_k": {"100 K": 0.357, "150 K": 0.471, "200 K": 0.551, "250 K": 0.609, "300 K": 0.652, "400 K": 0.709, "500 K": 0.742, "600 K": 0.763}}, "dielectric_response": {"method": "Perturbation theory in r²SCAN+rVV10 by our DFT code, on a shifted 2×2×2 mesh, with the ions' part from the harmonic modes at Γ. One soft mode can dominate that part in a cell.", "known_error": "These weren't themselves checked against measurements. In 356 oxide cells both constants were a median 2% above those of a method in VASP, whose static constant erred by about 25% against measured oxides. That one was 1.6 to 1.8 times too high for five of nine films with much La or Zr, and only 0.4 to 0.6 of the four highest measured constants, those of Nb₂O₅, SrTa₂O₆, LaLuO₃ and a bismuth borate.", "electronic_dielectric_constant": 3.79, "static_dielectric_constant": 13.8, "mean_born_charges_e": {"Ga": 3.23, "O": -2.25, "Ta": 5.74}}, "run_times": ["r²SCAN+rVV10 relaxation, perturbation theory with a field and Allen–Feldman sums in our DFT code (98 atoms): 652 s on 16 vCPUs (AMD EPYC)."]}